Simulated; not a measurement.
{"formula": "CuAlBr4", "space_group": "P-42c", "property": "point defect", "of": {"defect": "O on Br's site"}, "method": {"name": "HSE06 supercell at one k-point, with the atoms held where r²SCAN+rVV10 left them after a search in PBEsol, and corrected for its size", "program": "VASP 6.6.1, with our DFT code for the band gap and the permittivities, and pydefect 0.10.1 for the correction"}, "notes": ["Charges from +1 to −1 were calculated, in a supercell of 48 atoms whose images lie 11.2 Å apart. There, at one mean-value k-point, away from Γ, VASP relaxed eleven defect structures with PBEsol, and then, with r²SCAN+rVV10, the best at each charge that the defect held. A relaxation stops, often at its first step in the second functional, once it is predicted to gain under 4 meV more in the first or 8 meV in the second, and that gain is counted. One that runs out of steps may have up to 50 meV left. The size correction (after Kumagai and Oba) uses a static permittivity of 4.6 to 5.6 by axis.", "The remaining notes are on the crystal's structure and ground state.", "r²SCAN+rVV10 puts Cu's and Ag's filled d levels too high, so such a compound's gap is typically 1 to 2 eV too narrow, and can close."], "caution": "Some of these results are doubtful; see the notes after them.", "values": {"stable_charges": null, "transition_levels": null}, "structure": {"cell": {"a": 5.617, "c": 10.573}, "sites": [["Cu", "2e", 0, 0, 0], ["Al", "2b", 0.5, 0, 0.25], ["Br", "8n", 0.2479, 0.265, 0.6267]], "relaxed_in": "r²SCAN+rVV10", "starting_structure": "a measured one from the Crystallography Open Database"}, "ground_state": {"method": "r²SCAN+rVV10", "program": "our DFT code", "energy_above_hull_meV_per_atom": 0, "magnetic_order": "none"}, "notes_on_the_results": {"notes": ["VASP then ran HSE06 on three of the defect's structures and on the perfect cell, with the atoms held. Those are the states that were stable in r²SCAN or might become so, and the hybrid hasn't tested any other charge. The valence-band top is the perfect cell's highest level, moved by r²SCAN's step from its k-point to the true top, and the gap of 4.0 eV is HSE06's by our DFT code.", "Its levels in HSE06 aren't settled, since not every run finished soundly.", "Counting from the valence-band top, the study from r²SCAN+rVV10's energies, in the same gap, has (+1/0) at 0.37 eV; (0/−1) at 1.63 eV.", "These further numbers aren't settled. By HSE06's own states, at 0 and −1, (0/−1) lies 1.50 eV above the valence-band top."], "on_the_method": {"known_error": "Only two deep acceptors' levels were checked, which were 0.06 and 0.13 eV deeper than measured."}}, "run_times": {"this_property": ["Our DFT code, r²SCAN single point, 2 runs (12 atoms): 8 s (36 k-points) and 15 s (128 k-points) on 4 vCPUs (AMD EPYC).", "Our DFT code, r²SCAN single point with band energies, 3 runs (12 atoms): from 6 s (36 k-points, bands at 6 k-points) to 17 s (36 k-points, bands at 43 k-points) on 4 vCPUs (AMD EPYC), summing to 37 s.", "Our DFT code, HSE06 single point with band energies (12 atoms, 32 k-points, bands at 1 k-point): 52 s on 16 vCPUs (AMD EPYC).", "Our DFT code, r²SCAN DFPT Γ-point phonons, permittivity and Born charges with their ground state (12 atoms, 75 k-points, further k-points of its own for the field's response): 38 s on 16 vCPUs (AMD EPYC).", "pydefect, finite-size charge corrections, 10 runs: 2 to 3 s each on 4 vCPUs, summing to 23 s.", "Its runs, timed or not, include those on the perfect crystal, and the semilocal search for the defect's structures."]}}